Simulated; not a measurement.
{"formula": "K4HgAs2", "space_group": "R-3m", "property": "band gap", "method": {"name": "HSE06, without phonons or spin–orbit coupling, but for the values that name the coupling", "program": "dft", "known_error": "In our tests on 150 semiconductors to which it gave 1 to 4 eV, HSE06 missed the measured gap by 0.3 eV on average, and was up to about 1 eV too narrow in ionic ones."}, "notes": ["The change that spin–orbit coupling makes to the gap is from HSE06 made self-consistent with it.", "Coordinates of k are in the reciprocal axes of the conventional cell."], "values": {"band_gap_eV": 1.42, "gap_type": "indirect", "valence_top_at": "zone-boundary point k = (0, 0.5, 1)", "conduction_bottom_at": "Γ", "least_direct_gap_eV": 1.49, "least_direct_gap_at": "Γ", "band_gap_with_spin_orbit_eV": 1.41, "gap_type_with_spin_orbit": "direct, or nearly so", "least_direct_gap_with_spin_orbit_eV": 1.41}, "structure": {"cell": {"a": 5.7, "c": 27.749}, "sites": [["K", "6c", 0, 0, 0.2073], ["K", "6c", 0, 0, 0.3878], ["Hg", "3a", 0, 0, 0], ["As", "6c", 0, 0, 0.0894]], "relaxed_in": "r²SCAN+rVV10", "starting_structure": "a measured one from the Crystallography Open Database"}, "ground_state": {"method": "r²SCAN+rVV10", "program": "dft", "energy_above_hull_meV_per_atom": 0, "band_gap_eV": 1.07, "band_gap_with_spin_orbit_eV": 1.06, "magnetic_order": "none"}, "run_times": {"this_property": ["HSE06 single point with band energies (7 atoms, 64 k-points, bands at 2 k-points): 22 s on 16 vCPUs (AMD EPYC).", "HSE06 single point (7 atoms, 16 k-points): 10 s on 16 vCPUs (AMD EPYC).", "HSE06+SOC single point (7 atoms, 16 k-points): 19 s on 16 vCPUs (AMD EPYC).", "Together these used 14 vCPU-minutes."]}}